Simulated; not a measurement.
{"formula": "Sc4PTe2Se", "space_group": "P2/m", "property": "plasma frequency and Fermi velocity", "method": {"name": "r²SCAN", "program": "The DFT code and BoltzTraP2 26.3.1", "known_error": "In our tests on 28 metals, its plasma frequencies missed the measured ones by 13% in the median and were mostly too high, most of all in the magnets Fe and FeSn, at 1.7 and 2.6 times the measured."}, "notes": ["BoltzTraP2 interpolated the bands from 832 irreducible k-points. The sums over the Fermi surface are at 300 K, without spin–orbit coupling. The plasma frequency is Drude's, unscreened. All electrons are taken to have one mean free path λ, which isn't calculated. Correlations that make electrons heavier are left out."], "values": {"plasma_frequency_eV": 2.96, "rms_fermi_velocity_1e5_m_per_s": 3.95, "resistivity_times_mean_free_path_1e-16_ohm_m2": 23.5, "lowest_plasma_frequency_eV": 2.01, "highest_plasma_frequency_eV": 3.34, "resistivity_times_mean_free_path_along_best_axis_1e-16_ohm_m2": 18.5, "resistivity_times_mean_free_path_along_worst_axis_1e-16_ohm_m2": 46.8}, "structure": {"cell": {"a": 6.855, "b": 3.936, "c": 7.021, "beta": 108.84}, "sites": [["Sc", "2m", 0.2464, 0, 0.7897], ["Sc", "2n", 0.2211, 0.5, 0.206], ["P", "1a", 0, 0, 0], ["Te", "1f", 0, 0.5, 0.5], ["Te", "1g", 0.5, 0, 0.5], ["Se", "1e", 0.5, 0.5, 0]], "relaxed_in": "r²SCAN", "starting_structure": "a calculated one from the Alexandria database"}, "ground_state": {"method": "r²SCAN", "program": "dft", "energy_above_hull_meV_per_atom": 26, "magnetic_order": "none"}, "notes_on_the_results": {"notes": ["The plasma frequency is 3.34 eV along b, 3.33 along a and 2.01 normal to the ab plane, with a root mean square of 2.96. On their own k-mesh, these sums have 0.48 states per eV and atom at the Fermi level.", "The resistivity times λ is 18.5 × 10⁻¹⁶ Ω m² along a, 19.1 along b and 46.8 normal to the ab plane, with a harmonic mean of 23.5."]}, "run_times": {"this_property": ["r²SCAN single point with band energies, 5 runs (8 atoms, 250 k-points): from 12 s (bands at 113 k-points) to 19 s (bands at 832 k-points) on 16 vCPUs (AMD EPYC), summing to 76 s.", "BoltzTraP2, band interpolation and Boltzmann transport, 3 runs (8 atoms, 4 bands): from 3 s (330 irreducible k-points) to 4 s (832 irreducible k-points) on 4 vCPUs (AMD EPYC), summing to 11 s.", "Together these used 21 vCPU-minutes."]}}